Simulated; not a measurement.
{"series": "Responses to fields and strains: GaN with 8 X on cation sites and 8 Zr on cation sites, in a cell of 48 formula units, as a film at 0% strain", "what_changes": "the element X", "about": "These values are gathered from the members' own records, and the series may have further members that aren't given here. A pair of members is compared in the methods that have both. The methods disagree on it if two put it in opposite orders, each by more than any stated margin, and it's otherwise too close to tell if one is within that margin. Signs are counted likewise. A percentage is null where the mean size is within the margin. Agreement between methods doesn't show that they're right.", "quantities": [{"quantity": "the wurtzite phase's static permittivity along c", "methods_and_checks": ["DFT, for one domain at 0 K, from structures that the learned potential PET-MAD proposed. Each functional has its own relaxations. Against measurements, the static permittivity of stress-free cells in r²SCAN+rVV10 had errors of +0 to +1% (2 values) in GaN."], "members": [{"member": "Mg", "r²SCAN+rVV10": 13.51, "r²SCAN": 13.47, "PBEsol": 14.3, "LDA": 14.11}, {"member": "Ca", "r²SCAN+rVV10": 14.35, "r²SCAN": 14.63, "PBEsol": 15.21, "LDA": 14.66}, {"member": "Zn", "r²SCAN+rVV10": 14.94, "r²SCAN": 14.95, "PBEsol": 16.06, "LDA": 15.78}], "agreement": {"margin": 0.05, "all methods": {"on_each_member's_sign": {"agree": 3, "disagree": 0}, "on_each_pair's_order": {"agree": 3, "disagree": 0}}, "r²SCAN against r²SCAN+rVV10": {"on_each_member's_sign": {"agree": 3, "disagree": 0}, "on_each_pair's_order": {"agree": 3, "disagree": 0}, "mean_difference": 0.0833, "mean_absolute_difference_as_percent_of_the_mean_size": 0.8, "mean_absolute_difference_in_changes_between_members_as_percent_of_their_mean_size": 22.4}, "PBEsol against r²SCAN+rVV10": {"on_each_member's_sign": {"agree": 3, "disagree": 0}, "on_each_pair's_order": {"agree": 3, "disagree": 0}, "mean_difference": 0.923, "mean_absolute_difference_as_percent_of_the_mean_size": 6.5, "mean_absolute_difference_in_changes_between_members_as_percent_of_their_mean_size": 23.1}, "LDA against r²SCAN+rVV10": {"on_each_member's_sign": {"agree": 3, "disagree": 0}, "on_each_pair's_order": {"agree": 3, "disagree": 0}, "mean_difference": 0.583, "mean_absolute_difference_as_percent_of_the_mean_size": 4.1, "mean_absolute_difference_in_changes_between_members_as_percent_of_their_mean_size": 37.1}}}, {"quantity": "the wurtzite phase's e33, in C/m²", "methods_and_checks": ["DFT, for one domain at 0 K, from structures that the learned potential PET-MAD proposed. Each functional has its own relaxations. This quantity wasn't checked against measurements in GaN."], "members": [{"member": "Mg", "r²SCAN+rVV10": 1.83, "r²SCAN": 1.71, "PBEsol": 1.79, "LDA": 1.97}, {"member": "Ca", "r²SCAN+rVV10": 1.5, "r²SCAN": 1.37, "PBEsol": 1.48, "LDA": 1.63}, {"member": "Zn", "r²SCAN+rVV10": 1.78, "r²SCAN": 1.66, "PBEsol": 1.82, "LDA": 1.96}], "agreement": {"margin": 0.015, "all methods": {"on_each_member's_sign": {"agree": 3, "disagree": 0}, "on_each_pair's_order": {"agree": 2, "disagree": 1}}, "r²SCAN against r²SCAN+rVV10": {"on_each_member's_sign": {"agree": 3, "disagree": 0}, "on_each_pair's_order": {"agree": 3, "disagree": 0}, "mean_difference": -0.123, "mean_absolute_difference_as_percent_of_the_mean_size": 7.2, "mean_absolute_difference_in_changes_between_members_as_percent_of_their_mean_size": 3.0}, "PBEsol against r²SCAN+rVV10": {"on_each_member's_sign": {"agree": 3, "disagree": 0}, "on_each_pair's_order": {"agree": 2, "disagree": 1}, "mean_difference": -0.00667, "mean_absolute_difference_as_percent_of_the_mean_size": 2.0, "mean_absolute_difference_in_changes_between_members_as_percent_of_their_mean_size": 24.2}, "LDA against r²SCAN+rVV10": {"on_each_member's_sign": {"agree": 3, "disagree": 0}, "on_each_pair's_order": {"agree": 2, "disagree": 0, "too_close_to_tell": 1}, "mean_difference": 0.15, "mean_absolute_difference_as_percent_of_the_mean_size": 8.8, "mean_absolute_difference_in_changes_between_members_as_percent_of_their_mean_size": 15.2}}}, {"quantity": "the wurtzite phase's d33 with its plane clamped, in pm/V", "methods_and_checks": ["DFT, for one domain at 0 K, from structures that the learned potential PET-MAD proposed. Each functional has its own relaxations. This quantity wasn't checked against measurements in GaN."], "members": [{"member": "Mg", "r²SCAN+rVV10": 7.48, "r²SCAN": 6.97, "PBEsol": 7.81, "LDA": 8.19}, {"member": "Ca", "r²SCAN+rVV10": 6.95, "r²SCAN": 6.38, "PBEsol": 7.24, "LDA": 7.6}, {"member": "Zn", "r²SCAN+rVV10": 6.62, "r²SCAN": 6.24, "PBEsol": 7.24, "LDA": 7.27}], "agreement": {"margin": 0.05, "all methods": {"on_each_member's_sign": {"agree": 3, "disagree": 0}, "on_each_pair's_order": {"agree": 2, "disagree": 0, "too_close_to_tell": 1}}, "r²SCAN against r²SCAN+rVV10": {"on_each_member's_sign": {"agree": 3, "disagree": 0}, "on_each_pair's_order": {"agree": 3, "disagree": 0}, "mean_difference": -0.487, "mean_absolute_difference_as_percent_of_the_mean_size": 6.9, "mean_absolute_difference_in_changes_between_members_as_percent_of_their_mean_size": 22.1}, "PBEsol against r²SCAN+rVV10": {"on_each_member's_sign": {"agree": 3, "disagree": 0}, "on_each_pair's_order": {"agree": 2, "disagree": 0, "too_close_to_tell": 1}, "mean_difference": 0.413, "mean_absolute_difference_as_percent_of_the_mean_size": 5.9, "mean_absolute_difference_in_changes_between_members_as_percent_of_their_mean_size": 38.4}, "LDA against r²SCAN+rVV10": {"on_each_member's_sign": {"agree": 3, "disagree": 0}, "on_each_pair's_order": {"agree": 3, "disagree": 0}, "mean_difference": 0.67, "mean_absolute_difference_as_percent_of_the_mean_size": 9.5, "mean_absolute_difference_in_changes_between_members_as_percent_of_their_mean_size": 7.0}}}, {"quantity": "the wurtzite phase's thickness coupling kt², in %", "methods_and_checks": ["DFT, for one domain at 0 K, from structures that the learned potential PET-MAD proposed. Each functional has its own relaxations. This quantity wasn't checked against measurements in GaN."], "members": [{"member": "Mg", "r²SCAN+rVV10": 10.3, "r²SCAN": 9.1, "PBEsol": 10.0, "LDA": 11.4}, {"member": "Ca", "r²SCAN+rVV10": 7.6, "r²SCAN": 6.3, "PBEsol": 7.4, "LDA": 8.7}, {"member": "Zn", "r²SCAN+rVV10": 8.2, "r²SCAN": 7.3, "PBEsol": 8.5, "LDA": 9.2}], "agreement": {"margin": 0.15, "all methods": {"on_each_member's_sign": {"agree": 3, "disagree": 0}, "on_each_pair's_order": {"agree": 3, "disagree": 0}}, "r²SCAN against r²SCAN+rVV10": {"on_each_member's_sign": {"agree": 3, "disagree": 0}, "on_each_pair's_order": {"agree": 3, "disagree": 0}, "mean_difference": -1.13, "mean_absolute_difference_as_percent_of_the_mean_size": 13.0, "mean_absolute_difference_in_changes_between_members_as_percent_of_their_mean_size": 14.8}, "PBEsol against r²SCAN+rVV10": {"on_each_member's_sign": {"agree": 3, "disagree": 0}, "on_each_pair's_order": {"agree": 3, "disagree": 0}, "mean_difference": -0.0667, "mean_absolute_difference_as_percent_of_the_mean_size": 3.1, "mean_absolute_difference_in_changes_between_members_as_percent_of_their_mean_size": 22.2}, "LDA against r²SCAN+rVV10": {"on_each_member's_sign": {"agree": 3, "disagree": 0}, "on_each_pair's_order": {"agree": 3, "disagree": 0}, "mean_difference": 1.07, "mean_absolute_difference_as_percent_of_the_mean_size": 12.3, "mean_absolute_difference_in_changes_between_members_as_percent_of_their_mean_size": 3.7}}}, {"quantity": "the wurtzite phase's C33, in GPa", "methods_and_checks": ["DFT, for one domain at 0 K, from structures that the learned potential PET-MAD proposed. Each functional has its own relaxations. Against measurements, the stiffness of stress-free cells in r²SCAN+rVV10 had errors of −2 to +5% (5 values) in GaN."], "members": [{"member": "Mg", "r²SCAN+rVV10": 245.0, "r²SCAN": 245.0, "PBEsol": 230.0, "LDA": 241.0}, {"member": "Ca", "r²SCAN+rVV10": 216.0, "r²SCAN": 215.0, "PBEsol": 204.0, "LDA": 214.0}, {"member": "Zn", "r²SCAN+rVV10": 269.0, "r²SCAN": 267.0, "PBEsol": 251.0, "LDA": 269.0}], "agreement": {"margin": 1.5, "all methods": {"on_each_member's_sign": {"agree": 3, "disagree": 0}, "on_each_pair's_order": {"agree": 3, "disagree": 0}}, "r²SCAN against r²SCAN+rVV10": {"on_each_member's_sign": {"agree": 3, "disagree": 0}, "on_each_pair's_order": {"agree": 3, "disagree": 0}, "mean_difference": -1.0, "mean_absolute_difference_as_percent_of_the_mean_size": 0.4, "mean_absolute_difference_in_changes_between_members_as_percent_of_their_mean_size": 3.8}, "PBEsol against r²SCAN+rVV10": {"on_each_member's_sign": {"agree": 3, "disagree": 0}, "on_each_pair's_order": {"agree": 3, "disagree": 0}, "mean_difference": -15.0, "mean_absolute_difference_as_percent_of_the_mean_size": 6.2, "mean_absolute_difference_in_changes_between_members_as_percent_of_their_mean_size": 11.3}, "LDA against r²SCAN+rVV10": {"on_each_member's_sign": {"agree": 3, "disagree": 0}, "on_each_pair's_order": {"agree": 3, "disagree": 0}, "mean_difference": -2.0, "mean_absolute_difference_as_percent_of_the_mean_size": 0.8, "mean_absolute_difference_in_changes_between_members_as_percent_of_their_mean_size": 7.5}}}]}